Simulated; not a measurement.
{"material": "Ta on 3C-SiC(110)", "family": "contacts to silicon carbide", "design": {"semiconductor": "3C-SiC", "face": "(110)", "contact": "Ta"}, "name": "Ta on 3C-SiC(110)", "semiconductor": "3C-SiC", "semiconductor_face": "(110)", "contact": "Ta", "contact_structure": "bcc", "contact_space_group": "Im-3m", "spin": "none, so any magnetic order is left out", "terminating_element": null, "segregated_element": null, "method": "Periodic cells of alternating semiconductor and contact, each with two interfaces and its own orientation of the contact, which takes the strain. The learned potential PET-MAD chose each cell's endings and arrangement. Our DFT code then relaxed all but the semiconductor's middle in r²SCAN (PAW, 480 eV). A barrier joins r²SCAN's Fermi level to the bulk's HSE06 band edges through the electrostatic potential in that middle, with spin–orbit coupling in the valence edge. It and the interface energy are means of the cell's two interfaces. The interface energy is against the bulk semiconductor and the strained contact, whose strain energy is the learned potential's, at the chemical potentials given, which are in the middle of any range that is left free, and against the pure element for any added atoms. That with no reservoir has each cell at the potentials that favour it least, of those that the two crystals allow. A relaxation has settled once its forces are under 0.12 eV/Å and the next step promises under 0.03 eV, or once they are under 0.35 eV/Å and two steps have gained under 0.03 eV.", "check_against_measurements": {"summary": "This method failed its comparison with measurements on such contacts. Against 8 published barriers of cleanly laid or reacted contacts on bare 6H-SiC, it was 0.39 eV off (root mean square), and 0.18 eV too high on average. Seven more, on oxygen-covered 3C-SiC, were 0.71 eV too low. Over all 15, the difference between two contacts was 0.51 eV off, which is worse than the 0.41 eV of predicting none, and had the right sign in only 12 of 23 pairs that differ by 0.2 eV or more. Most compounds, and interface energies, are unchecked. The calculated gaps are 0.11 to 0.14 eV under the measured ones in Hara's thesis (Kyoto University). So these values are this method's, and aren't known to be a real contact's.", "properties": {}}, "notes": ["every interface is clean and at 0 K; the search lets the outer 3 to 4 Å of each crystal mix, which for a reactive metal can take up most or all of the contact, as that may be only 11 Å thick", "the search is short and can miss the lowest arrangement, and the barriers have no image lowering or band bending", "the k-mesh is shifted to leave out the zone's centre, so states at a band's very edge aren't sampled; a negative barrier means that the Fermi level lies in the band, and its size is rough", "VASP supplied the band edges' small steps from the k-mesh to the true extrema, and the spin–orbit shift"], "caution": "Some of these results are doubtful; see the notes after them.", "electron_barrier_eV": 0.32, "hole_barrier_eV": 1.9, "hse06_band_gap_eV": 2.22, "interface_energy_J_per_m2": 1.77, "interface_energy_with_no_reservoir_J_per_m2": 1.78, "values_are": "means over the cells", "cells_without_a_result": 0, "barrier_standard_error_eV": 0.14, "barrier_standard_error_is": "from the 0.27 eV by which such a contact's cells usually scatter", "chemical_potentials_against_the_elements_eV": {"Si": -0.36, "C": -0.36, "Ta": 0.0}, "cells": [{"contact_face": "(100)", "contact_strains_percent": [4.2, -1.8], "area_angstrom2": 67.0, "formula": "C70Si71Ta49", "electron_barrier_eV": 0.24, "hole_barrier_eV": 1.98, "interface_energy_J_per_m2": 1.71, "k_mesh": [4, 4, 1], "largest_force_eV_per_angstrom": 0.118, "relaxation_settled": true, "thickest_mixed_layer_angstrom": 1.9, "contact_atoms": 49, "contact_atoms_over_3.6_angstrom_from_the_semiconductors": 23, "structure_from_the_learned_potential": {"lattice_angstrom": [[-6.157, 4.354, 0.0], [-3.079, -8.707, 0.0], [1.42, 2.466, 35.117]], "species": ["Ta", "Ta", "Ta", "Ta", "Ta", "Ta", "Ta", "Ta", "Ta", "Ta", "Ta", "Ta", "C", "C", "Ta", "Ta", "Ta", "Ta", "Ta", "Ta", "Ta", "C", "Si", "Si", "C", "C", "Si", "Si", "C", "C", "Si", "Si", "C", "Si", "Si", "C", "C", "C", "Si", "Si", "C", "Si", "Si", "C", "Si", "C", "Si", "C", "Si", "C", "Si", "C", "Si", "C", "Si", "C", "Si", "C", "Si", "C", "Si", "C", "Si", "C", "Si", "C", "Si", "C", "Si", "C", "Si", "C", "Si", "C", "Si", "C", "Si", "C", "Si", "C", "Si", "C", "Si", "C", "Si", "C", "Si", "C", "Si", "C", "Si", "C", "Si", "C", "Si", "C", "Si", "C", "Si", "C", "Si", "C", "Si", "C", "Si", "C", "Si", "C", "Si", "C", "Si", "C", "Si", "C", "Si", "C", "Si", "C", "Si", "C", "Si", "C", "Si", "C", "Si", "Si", "Si", "C", "C", "Si", "Si", "C", "C", "C", "C", "C", "C", "Si", "Si", "Si", "Si", "C", "Si", "C", "Si", "Si", "C", "Si", "C", "C", "C", "C", "Si", "Si", "Si", "Si", "Si", "Si", "C", "Ta", "C", "Ta", "Ta", "Ta", "Ta", "Ta", "Ta", "Ta", "Ta", "Ta", "Ta", "Ta", "Ta", "Ta", "Ta", "Ta", "Ta", "Ta", "Ta", "Ta", "Ta", "Ta", "Ta", "Ta", "Ta", "Ta", "Ta", "Ta", "Ta", "Ta"], "cartesian_positions_angstrom": [[-4.649, -6.67, -14.465], [-6.159, -3.703, -14.377], [-6.329, 3.49, -14.365], [-4.729, 0.529, -14.328], [-7.789, -0.827, -14.245], [-3.162, -2.286, -14.203], [-7.045, -5.968, -12.96], [-8.483, -3.115, -12.666], [-7.03, 1.365, -12.661], [-5.462, -1.549, -12.599], [-3.982, -4.62, -12.536], [-2.356, 0.031, -12.515], [-4.774, -6.621, -12.246], [-7.365, -4.511, -11.359], [-3.087, -2.258, -10.896], [-7.696, -0.643, -10.847], [-6.11, 3.22, -10.74], [-5.122, 0.482, -10.662], [-6.222, -3.046, -10.461], [-6.108, -6.072, -10.442], [-3.474, -7.115, -10.303], [-1.084, -2.969, -10.274], [-4.002, -4.468, -9.921], [-2.564, 0.112, -9.896], [-6.145, -1.098, -8.676], [-2.988, -1.14, -8.503], [-1.417, -2.192, -8.516], [-4.584, -2.168, -8.495], [-3.141, -5.426, -8.451], [-6.171, 3.368, -8.466], [-7.709, -2.158, -8.432], [-4.678, 2.238, -8.422], [-6.209, -5.427, -8.348], [-4.714, -6.495, -8.232], [-6.152, -0.058, -7.024], [-1.509, -3.304, -6.994], [-4.628, 1.033, -6.959], [-4.607, -3.246, -6.939], [-3.08, -8.686, -6.931], [-3.082, -0.04, -6.926], [-7.712, -3.23, -6.893], [-3.077, -4.334, -6.925], [-6.174, -4.308, -6.916], [-1.564, 1.048, -6.831], [-4.62, -2.177, -5.38], [-6.165, -5.43, -5.389], [-4.619, 2.163, -5.397], [-6.156, -1.087, -5.423], [-1.521, -2.195, -5.406], [-3.084, -5.429, -5.394], [-4.631, -6.515, -5.344], [-3.074, -1.113, -5.397], [-7.7, -2.158, -5.364], [-6.15, 3.258, -5.405], [-3.079, 0.0, -3.848], [-4.618, -3.265, -3.848], [-6.157, -4.354, -3.848], [-4.618, 1.088, -3.848], [0.0, 0.0, -3.848], [-1.539, -3.265, -3.848], [-3.079, -4.354, -3.848], [-1.539, 1.088, -3.848], [-6.157, 0.0, -3.848], [-7.696, -3.265, -3.848], [-4.618, -6.531, -2.309], [-3.079, -1.088, -2.309], [-4.618, -2.177, -2.309], [-6.157, -5.442, -2.309], [-7.696, -2.177, -2.309], [-6.157, 3.265, -2.309], [-1.539, -2.177, -2.309], [-3.079, -5.442, -2.309], [-4.618, 2.177, -2.309], [-6.157, -1.088, -2.309], [-3.079, -4.354, -0.77], [-1.539, 1.088, -0.77], [-3.079, 0.0, -0.77], [-4.618, -3.265, -0.77], [-6.157, 0.0, -0.77], [-7.696, -3.265, -0.77], [0.0, 0.0, -0.77], [-1.539, -3.265, -0.77], [-6.157, -4.354, -0.77], [-4.618, 1.088, -0.77], [-1.539, -2.177, 0.77], [-3.079, -5.442, 0.77], [-4.618, -6.531, 0.77], [-3.079, -1.088, 0.77], [-4.618, 2.177, 0.77], [-6.157, -1.088, 0.77], [-7.696, -2.177, 0.77], [-6.157, 3.265, 0.77], [-4.618, -2.177, 0.77], [-6.157, -5.442, 0.77], [0.0, 0.0, 2.309], [-1.539, -3.265, 2.309], [-3.079, -4.354, 2.309], [-1.539, 1.088, 2.309], [-6.157, -4.354, 2.309], [-4.618, 1.088, 2.309], [-6.157, 0.0, 2.309], [-7.696, -3.265, 2.309], [-3.079, 0.0, 2.309], [-4.618, -3.265, 2.309], [-7.696, -2.177, 3.848], [-6.157, 3.265, 3.848], [-1.539, -2.177, 3.848], [-3.079, -5.442, 3.848], [-4.618, -2.177, 3.848], [-6.157, -5.442, 3.848], [-4.618, 2.177, 3.848], [-6.157, -1.088, 3.848], [-4.618, -6.531, 3.848], [-3.079, -1.088, 3.848], [-6.154, -0.009, 5.396], [-7.701, -3.26, 5.403], [0.004, -0.003, 5.387], [-1.536, -3.272, 5.38], [-3.077, -0.005, 5.389], [-4.618, -3.263, 5.401], [-6.161, -4.349, 5.389], [-4.613, 1.081, 5.392], [-3.08, -4.35, 5.387], [-1.54, 1.084, 5.375], [-4.622, -6.522, 6.888], [-1.532, -2.19, 6.906], [-4.613, 2.16, 6.934], [-6.145, 3.248, 6.924], [-6.163, -1.098, 6.94], [-7.701, -2.17, 6.952], [-4.62, -2.173, 6.948], [-6.159, -5.427, 6.931], [-3.074, -1.102, 6.939], [-3.086, -5.434, 6.937], [-1.516, 1.034, 8.372], [-1.548, -3.298, 8.447], [-4.64, 1.013, 8.465], [-9.192, -4.357, 8.457], [-3.073, -0.01, 8.471], [-3.108, -4.336, 8.471], [-6.158, -4.308, 8.481], [-7.702, -3.246, 8.518], [-6.184, -0.06, 8.523], [-4.604, -3.216, 8.537], [-4.645, -6.555, 9.824], [-1.465, -2.086, 9.834], [-6.182, -5.565, 9.813], [-4.666, 2.132, 9.968], [-6.086, 3.33, 9.988], [-3.147, -5.462, 10.012], [-6.242, -1.121, 10.056], [-2.956, -1.02, 10.087], [-7.728, -2.179, 10.114], [-4.632, -2.083, 10.143], [-2.01, 0.276, 11.415], [-3.334, -4.199, 11.456], [-6.212, -5.589, 11.665], [-6.504, 1.544, 11.73], [-7.819, -2.797, 11.925], [-5.596, 3.932, 12.325], [-4.834, -1.275, 12.433], [-2.764, -1.956, 12.398], [-6.938, -0.782, 12.444], [-3.861, -6.404, 12.509], [-4.243, 0.848, 12.594], [-5.564, -3.338, 12.644], [-1.747, 0.166, 14.138], [-3.233, -4.209, 14.201], [-6.369, -5.639, 14.238], [-6.421, 1.654, 14.261], [-7.87, -2.756, 14.286], [-4.837, -1.286, 14.555], [-4.044, -6.383, 15.808], [-5.622, 3.802, 15.845], [-2.474, -2.007, 15.857], [-4.03, 0.95, 15.856], [-7.185, -0.541, 15.885], [-5.587, -3.532, 15.886], [-6.368, 1.635, 17.513], [-4.808, -1.277, 17.533], [-3.267, -4.201, 17.532], [-7.925, -2.753, 17.519], [-6.366, -5.65, 17.492], [-1.734, 0.174, 17.531], [-2.483, -1.976, 19.177], [-7.094, -0.557, 19.154], [-5.609, -3.474, 19.129], [-4.071, -6.397, 19.162], [-5.626, 3.779, 19.178], [-4.042, 0.902, 19.178]]}, "structure_relaxed_in_r2scan": {"lattice_angstrom": [[-6.157, 4.354, 0.0], [-3.079, -8.707, 0.0], [1.38, 2.503, 35.055]], "species": ["Ta", "Ta", "Ta", "Ta", "Ta", "Ta", "Ta", "Ta", "Ta", "Ta", "Ta", "Ta", "C", "C", "Ta", "Ta", "Ta", "Ta", "Ta", "Ta", "Ta", "C", "Si", "Si", "C", "C", "Si", "Si", "C", "C", "Si", "Si", "C", "Si", "Si", "C", "C", "C", "Si", "Si", "C", "Si", "Si", "C", "Si", "C", "Si", "C", "Si", "C", "Si", "C", "Si", "C", "Si", "C", "Si", "C", "Si", "C", "Si", "C", "Si", "C", "Si", "C", "Si", "C", "Si", "C", "Si", "C", "Si", "C", "Si", "C", "Si", "C", "Si", "C", "Si", "C", "Si", "C", "Si", "C", "Si", "C", "Si", "C", "Si", "C", "Si", "C", "Si", "C", "Si", "C", "Si", "C", "Si", "C", "Si", "C", "Si", "C", "Si", "C", "Si", "C", "Si", "C", "Si", "C", "Si", "C", "Si", "C", "Si", "C", "Si", "C", "Si", "C", "Si", "Si", "Si", "C", "C", "Si", "Si", "C", "C", "C", "C", "C", "C", "Si", "Si", "Si", "Si", "C", "Si", "C", "Si", "Si", "C", "Si", "C", "C", "C", "C", "Si", "Si", "Si", "Si", "Si", "Si", "C", "Ta", "C", "Ta", "Ta", "Ta", "Ta", "Ta", "Ta", "Ta", "Ta", "Ta", "Ta", "Ta", "Ta", "Ta", "Ta", "Ta", "Ta", "Ta", "Ta", "Ta", "Ta", "Ta", "Ta", "Ta", "Ta", "Ta", "Ta", "Ta", "Ta", "Ta"], "cartesian_positions_angstrom": [[-4.617, -6.517, -14.497], [-6.143, -3.573, -14.343], [-6.285, 3.65, -14.385], [-4.706, 0.658, -14.342], [-7.765, -0.67, -14.303], [-3.105, -2.132, -14.212], [-7.042, -5.89, -12.947], [-8.455, -2.948, -12.685], [-6.976, 1.571, -12.724], [-5.41, -1.42, -12.69], [-3.954, -4.433, -12.548], [-2.324, 0.191, -12.522], [-4.749, -6.428, -12.292], [-7.264, -4.353, -11.482], [-3.012, -2.103, -10.869], [-7.664, -0.466, -11.027], [-6.013, 3.475, -10.616], [-5.009, 0.725, -10.867], [-6.218, -2.808, -10.495], [-6.124, -5.879, -10.418], [-3.524, -6.803, -10.404], [-0.934, -2.82, -10.363], [-3.957, -4.286, -9.898], [-2.473, 0.261, -9.888], [-6.193, -1.182, -8.636], [-2.957, -1.091, -8.554], [-1.391, -2.195, -8.532], [-4.567, -2.129, -8.507], [-3.186, -5.411, -8.442], [-6.139, 3.287, -8.385], [-7.789, -2.204, -8.459], [-4.655, 2.217, -8.415], [-6.209, -5.434, -8.308], [-4.711, -6.496, -8.222], [-6.165, -0.082, -7.033], [-1.522, -3.315, -7.006], [-4.621, 1.002, -6.963], [-4.606, -3.222, -6.94], [-3.077, -8.708, -6.912], [-3.067, -0.044, -6.93], [-7.737, -3.233, -6.888], [-3.091, -4.334, -6.931], [-6.184, -4.292, -6.906], [-1.558, 1.044, -6.826], [-4.622, -2.169, -5.384], [-6.166, -5.428, -5.382], [-4.618, 2.156, -5.405], [-6.163, -1.089, -5.411], [-1.521, -2.201, -5.417], [-3.089, -5.426, -5.387], [-4.63, -6.516, -5.35], [-3.07, -1.116, -5.396], [-7.708, -2.159, -5.372], [-6.151, 3.247, -5.385], [-3.079, 0.0, -3.848], [-4.618, -3.265, -3.848], [-6.157, -4.354, -3.848], [-4.618, 1.088, -3.848], [0.0, 0.0, -3.848], [-1.539, -3.265, -3.848], [-3.079, -4.354, -3.848], [-1.539, 1.088, -3.848], [-6.157, 0.0, -3.848], [-7.696, -3.265, -3.848], [-4.618, -6.531, -2.309], [-3.079, -1.088, -2.309], [-4.618, -2.177, -2.309], [-6.157, -5.442, -2.309], [-7.696, -2.177, -2.309], [-6.157, 3.265, -2.309], [-1.539, -2.177, -2.309], [-3.079, -5.442, -2.309], [-4.618, 2.177, -2.309], [-6.157, -1.088, -2.309], [-3.079, -4.354, -0.77], [-1.539, 1.088, -0.77], [-3.079, 0.0, -0.77], [-4.618, -3.265, -0.77], [-6.157, 0.0, -0.77], [-7.696, -3.265, -0.77], [0.0, 0.0, -0.77], [-1.539, -3.265, -0.77], [-6.157, -4.354, -0.77], [-4.618, 1.088, -0.77], [-1.539, -2.177, 0.77], [-3.079, -5.442, 0.77], [-4.618, -6.531, 0.77], [-3.079, -1.088, 0.77], [-4.618, 2.177, 0.77], [-6.157, -1.088, 0.77], [-7.696, -2.177, 0.77], [-6.157, 3.265, 0.77], [-4.618, -2.177, 0.77], [-6.157, -5.442, 0.77], [0.0, 0.0, 2.309], [-1.539, -3.265, 2.309], [-3.079, -4.354, 2.309], [-1.539, 1.088, 2.309], [-6.157, -4.354, 2.309], [-4.618, 1.088, 2.309], [-6.157, 0.0, 2.309], [-7.696, -3.265, 2.309], [-3.079, 0.0, 2.309], [-4.618, -3.265, 2.309], [-7.696, -2.177, 3.848], [-6.157, 3.265, 3.848], [-1.539, -2.177, 3.848], [-3.079, -5.442, 3.848], [-4.618, -2.177, 3.848], [-6.157, -5.442, 3.848], [-4.618, 2.177, 3.848], [-6.157, -1.088, 3.848], [-4.618, -6.531, 3.848], [-3.079, -1.088, 3.848], [-6.156, -0.01, 5.392], [-7.702, -3.265, 5.409], [0.005, -0.008, 5.4], [-1.536, -3.273, 5.374], [-3.077, -0.003, 5.385], [-4.618, -3.265, 5.395], [-6.16, -4.353, 5.392], [-4.614, 1.082, 5.387], [-3.08, -4.352, 5.384], [-1.538, 1.082, 5.375], [-4.613, -6.529, 6.896], [-1.532, -2.191, 6.9], [-4.605, 2.158, 6.937], [-6.144, 3.239, 6.945], [-6.169, -1.102, 6.924], [-7.709, -2.178, 6.966], [-4.623, -2.167, 6.939], [-6.153, -5.427, 6.935], [-3.067, -1.106, 6.92], [-3.09, -5.437, 6.925], [-1.498, 1.034, 8.387], [-1.551, -3.314, 8.419], [-4.616, 1.001, 8.437], [-9.201, -4.396, 8.508], [-3.055, -0.014, 8.446], [-3.124, -4.333, 8.447], [-6.167, -4.298, 8.483], [-7.73, -3.255, 8.556], [-6.17, -0.052, 8.491], [-4.612, -3.197, 8.521], [-4.654, -6.54, 9.844], [-1.535, -2.161, 9.831], [-6.178, -5.541, 9.82], [-4.549, 2.036, 9.988], [-6.076, 3.173, 10.033], [-3.169, -5.406, 9.998], [-6.241, -1.078, 10.019], [-2.937, -1.004, 10.055], [-7.736, -2.111, 10.119], [-4.649, -2.046, 10.133], [-2.138, 0.428, 11.386], [-3.494, -4.098, 11.413], [-6.216, -5.325, 11.65], [-6.388, 1.907, 11.668], [-7.812, -2.565, 11.985], [-5.575, 4.147, 12.47], [-4.865, -1.068, 12.395], [-2.789, -1.857, 12.322], [-6.919, -0.514, 12.307], [-3.959, -6.268, 12.616], [-4.25, 1.028, 12.628], [-5.597, -3.131, 12.698], [-1.762, 0.29, 14.139], [-3.257, -4.019, 14.169], [-6.375, -5.452, 14.256], [-6.431, 1.834, 14.242], [-7.902, -2.528, 14.301], [-4.847, -1.11, 14.545], [-4.08, -6.22, 15.77], [-5.605, 3.97, 15.821], [-2.494, -1.852, 15.836], [-4.042, 1.123, 15.875], [-7.182, -0.345, 15.866], [-5.595, -3.356, 15.916], [-6.396, 1.825, 17.468], [-4.821, -1.098, 17.486], [-3.272, -4.041, 17.488], [-7.929, -2.576, 17.464], [-6.362, -5.492, 17.458], [-1.731, 0.366, 17.502], [-2.504, -1.792, 19.126], [-7.097, -0.368, 19.088], [-5.606, -3.296, 19.061], [-4.068, -6.23, 19.117], [-5.622, 3.964, 19.135], [-4.051, 1.074, 19.136]]}}, {"contact_face": "(310)", "contact_strains_percent": [0.3, -3.2], "area_angstrom2": 67.0, "formula": "C70Si70Ta50", "electron_barrier_eV": 0.31, "hole_barrier_eV": 1.91, "interface_energy_J_per_m2": 1.66, "k_mesh": [6, 2, 1], "largest_force_eV_per_angstrom": 0.092, "relaxation_settled": true, "thickest_mixed_layer_angstrom": 1.7, "contact_atoms": 50, "contact_atoms_over_3.6_angstrom_from_the_semiconductors": 26, "structure_from_the_learned_potential": {"lattice_angstrom": [[3.079, 4.354, 0.0], [-9.236, 8.707, 0.0], [-4.413, 2.587, 35.004]], "species": ["Ta", "Ta", "Ta", "Ta", "Ta", "Ta", "Ta", "Ta", "Ta", "Ta", "Ta", "Ta", "Ta", "Ta", "Ta", "Si", "Si", "C", "Ta", "Si", "C", "Ta", "Si", "C", "Si", "C", "C", "C", "C", "Si", "Si", "Si", "C", "Si", "C", "Si", "C", "C", "Si", "Si", "Si", "C", "Si", "C", "Si", "C", "Si", "C", "Si", "C", "Si", "C", "Si", "C", "Si", "C", "Si", "C", "Si", "C", "Si", "C", "Si", "C", "Si", "C", "Si", "C", "Si", "C", "Si", "C", "Si", "C", "Si", "C", "Si", "C", "Si", "C", "Si", "C", "Si", "C", "Si", "C", "Si", "C", "Si", "C", "Si", "C", "Si", "C", "Si", "C", "Si", "C", "Si", "C", "Si", "C", "Si", "C", "Si", "C", "Si", "C", "Si", "C", "Si", "C", "Si", "C", "Si", "C", "Si", "C", "Si", "C", "Si", "C", "Si", "Si", "C", "Si", "Si", "C", "C", "Si", "C", "C", "Si", "C", "C", "C", "Si", "Si", "C", "Si", "Si", "C", "Si", "C", "Si", "Si", "Si", "C", "C", "C", "C", "Si", "Ta", "C", "Si", "Si", "C", "Ta", "Ta", "Ta", "Ta", "C", "Ta", "Ta", "Ta", "Ta", "Ta", "Ta", "Ta", "Ta", "Ta", "Ta", "Ta", "Ta", "Ta", "Ta", "Ta", "Ta", "Ta", "Ta", "Ta", "Ta", "Ta", "Ta", "Ta", "Ta", "Ta", "Ta", "Ta", "Ta"], "cartesian_positions_angstrom": [[-3.33, 6.309, -14.146], [-6.408, 7.398, -14.154], [2.807, 4.14, -14.034], [-0.194, 5.271, -13.956], [-1.24, 7.722, -13.019], [-4.28, 8.764, -13.039], [-7.368, 9.828, -12.967], [-1.11, 2.329, -12.647], [-5.172, 5.852, -12.114], [-5.076, 11.237, -12.089], [-2.227, 4.824, -12.019], [1.116, 3.879, -11.815], [-3.114, 7.249, -10.765], [-0.169, 6.486, -10.696], [-5.982, 8.228, -10.715], [-6.929, 10.653, -10.562], [-3.858, 9.724, -10.346], [1.678, 5.572, -10.298], [-8.873, 8.887, -10.259], [-0.797, 3.841, -10.132], [-1.967, 5.425, -9.894], [-4.244, 4.594, -9.674], [-1.575, 2.018, -8.491], [-6.168, 7.784, -8.49], [-4.582, 6.838, -8.501], [-3.153, 3.05, -8.454], [-0.145, 3.219, -8.447], [-6.134, 12.001, -8.447], [-2.93, 7.713, -8.43], [-4.551, 10.987, -8.404], [1.489, 2.272, -8.4], [-1.65, 6.402, -8.342], [-4.561, 5.475, -7.039], [-3.086, 4.263, -6.953], [1.504, 5.356, -6.932], [-6.152, 8.784, -6.948], [-7.715, 9.836, -6.914], [-4.589, 9.841, -6.918], [-3.046, 8.78, -6.943], [-0.052, 4.301, -6.911], [0.01, -0.004, -6.913], [-1.58, 5.345, -6.853], [-4.601, 10.907, -5.372], [-6.139, 7.642, -5.414], [-1.561, 6.512, -5.37], [-3.103, 3.232, -5.392], [-4.592, 6.555, -5.422], [-3.061, 7.649, -5.41], [-7.697, 10.896, -5.364], [-6.15, 11.976, -5.375], [-1.557, 2.148, -5.392], [-0.019, 3.238, -5.378], [-6.157, 8.708, -3.848], [-4.618, 9.796, -3.848], [-3.079, 4.354, -3.848], [-1.539, 5.442, -3.848], [-3.079, 8.708, -3.848], [-4.618, 5.442, -3.848], [-9.236, 8.708, -3.848], [-7.696, 9.796, -3.848], [0.0, 4.354, -3.848], [1.539, 5.442, -3.848], [-4.618, 10.884, -2.309], [-6.157, 7.619, -2.309], [-1.539, 6.531, -2.309], [-3.079, 3.265, -2.309], [-4.618, 6.531, -2.309], [-3.079, 7.619, -2.309], [-7.696, 10.884, -2.309], [-6.157, 11.973, -2.309], [-1.539, 2.177, -2.309], [0.0, 3.265, -2.309], [-6.157, 8.708, -0.77], [-4.618, 9.796, -0.77], [-3.079, 4.354, -0.77], [-1.539, 5.442, -0.77], [-3.079, 8.708, -0.77], [-4.618, 5.442, -0.77], [-9.236, 8.708, -0.77], [-7.696, 9.796, -0.77], [0.0, 4.354, -0.77], [1.539, 5.442, -0.77], [-4.618, 10.884, 0.77], [-6.157, 7.619, 0.77], [-1.539, 6.531, 0.77], [-3.079, 3.265, 0.77], [-4.618, 6.531, 0.77], [-3.079, 7.619, 0.77], [-7.696, 10.884, 0.77], [-6.157, 11.973, 0.77], [-1.539, 2.177, 0.77], [0.0, 3.265, 0.77], [-6.157, 8.708, 2.309], [-4.618, 9.796, 2.309], [-3.079, 4.354, 2.309], [-1.539, 5.442, 2.309], [-3.079, 8.708, 2.309], [-4.618, 5.442, 2.309], [-9.236, 8.708, 2.309], [-7.696, 9.796, 2.309], [0.0, 4.354, 2.309], [1.539, 5.442, 2.309], [-4.618, 10.884, 3.848], [-6.157, 7.619, 3.848], [-1.539, 6.531, 3.848], [-3.079, 3.265, 3.848], [-4.618, 6.531, 3.848], [-3.079, 7.619, 3.848], [-7.696, 10.884, 3.848], [-6.157, 11.973, 3.848], [-1.539, 2.177, 3.848], [0.0, 3.265, 3.848], [-6.157, 8.714, 5.366], [-4.611, 9.787, 5.376], [-3.074, 4.345, 5.403], [-1.542, 5.447, 5.41], [-3.069, 8.699, 5.395], [-4.613, 5.439, 5.4], [-9.242, 8.708, 5.383], [-7.7, 9.793, 5.384], [-0.006, 4.355, 5.391], [1.535, 5.442, 5.389], [-4.614, 10.893, 6.879], [1.517, 2.182, 6.914], [-6.146, 7.616, 6.902], [-1.543, 2.165, 6.934], [-4.604, 6.523, 6.935], [-6.162, 11.957, 6.919], [-0.016, 3.266, 6.931], [-1.532, 6.521, 6.97], [-3.079, 3.265, 6.961], [-3.069, 7.616, 6.96], [-6.166, 8.753, 8.376], [-4.59, 9.799, 8.432], [-7.727, 9.781, 8.438], [1.538, 5.403, 8.456], [3.056, 4.318, 8.475], [-0.003, 4.332, 8.497], [-4.61, 5.439, 8.506], [-3.06, 8.698, 8.5], [-3.065, 4.34, 8.52], [-1.54, 5.434, 8.546], [-4.523, 11.127, 9.751], [-6.101, 7.746, 9.952], [1.512, 2.188, 9.995], [-4.642, 6.603, 9.989], [-1.5, 2.099, 10.005], [-0.02, 3.229, 10.007], [-3.028, 3.192, 10.01], [-6.158, 11.942, 10.023], [-3.014, 7.649, 10.094], [-1.505, 6.511, 10.112], [-5.79, 9.593, 11.121], [1.6, 5.464, 11.533], [-2.735, 8.825, 11.666], [-2.745, 3.953, 11.708], [-1.663, 5.579, 11.814], [-0.007, 4.269, 11.905], [-6.562, 7.003, 12.211], [-6.327, 12.574, 12.228], [-3.7, 6.273, 12.352], [-5.461, 10.634, 12.842], [-7.45, 9.836, 13.407], [-1.297, 2.086, 13.414], [-1.343, 7.518, 13.474], [-4.515, 8.752, 13.551], [-2.18, 4.683, 14.364], [0.881, 3.602, 14.546], [-5.338, 5.762, 14.59], [-5.286, 11.316, 14.786], [-3.155, 7.156, 15.566], [-0.072, 6.123, 15.589], [-0.055, 0.752, 15.59], [-6.197, 8.322, 15.705], [-4.056, 4.276, 16.633], [-1.027, 3.23, 16.614], [-4.012, 9.692, 16.735], [-7.18, 10.827, 16.729], [-4.935, 6.777, 17.804], [-1.928, 5.719, 17.743], [-8.047, 7.882, 17.74], [1.146, 4.644, 17.71], [-5.857, 9.297, 18.848], [-2.801, 8.228, 18.876], [0.228, 1.709, 18.778], [-2.863, 2.808, 18.807], [-6.836, 11.812, 19.843], [-3.692, 10.727, 19.969], [-0.703, 4.212, 19.866], [-3.761, 5.304, 20.004]]}, "structure_relaxed_in_r2scan": {"lattice_angstrom": [[3.079, 4.354, 0.0], [-9.236, 8.707, 0.0], [-4.483, 2.531, 35.027]], "species": ["Ta", "Ta", "Ta", "Ta", "Ta", "Ta", "Ta", "Ta", "Ta", "Ta", "Ta", "Ta", "Ta", "Ta", "Ta", "Si", "Si", "C", "Ta", "Si", "C", "Ta", "Si", "C", "Si", "C", "C", "C", "C", "Si", "Si", "Si", "C", "Si", "C", "Si", "C", "C", "Si", "Si", "Si", "C", "Si", "C", "Si", "C", "Si", "C", "Si", "C", "Si", "C", "Si", "C", "Si", "C", "Si", "C", "Si", "C", "Si", "C", "Si", "C", "Si", "C", "Si", "C", "Si", "C", "Si", "C", "Si", "C", "Si", "C", "Si", "C", "Si", "C", "Si", "C", "Si", "C", "Si", "C", "Si", "C", "Si", "C", "Si", "C", "Si", "C", "Si", "C", "Si", "C", "Si", "C", "Si", "C", "Si", "C", "Si", "C", "Si", "C", "Si", "C", "Si", "C", "Si", "C", "Si", "C", "Si", "C", "Si", "C", "Si", "C", "Si", "Si", "C", "Si", "Si", "C", "C", "Si", "C", "C", "Si", "C", "C", "C", "Si", "Si", "C", "Si", "Si", "C", "Si", "C", "Si", "Si", "Si", "C", "C", "C", "C", "Si", "Ta", "C", "Si", "Si", "C", "Ta", "Ta", "Ta", "Ta", "C", "Ta", "Ta", "Ta", "Ta", "Ta", "Ta", "Ta", "Ta", "Ta", "Ta", "Ta", "Ta", "Ta", "Ta", "Ta", "Ta", "Ta", "Ta", "Ta", "Ta", "Ta", "Ta", "Ta", "Ta", "Ta", "Ta", "Ta", "Ta"], "cartesian_positions_angstrom": [[-3.323, 6.339, -14.109], [-6.41, 7.41, -14.142], [2.807, 4.16, -14.099], [-0.184, 5.345, -13.958], [-1.224, 7.776, -12.994], [-4.295, 8.798, -13.062], [-7.418, 9.854, -13.073], [-1.051, 2.388, -12.636], [-5.182, 5.875, -12.085], [-5.164, 11.273, -12.114], [-2.178, 4.824, -12.007], [1.143, 3.992, -11.889], [-3.099, 7.266, -10.795], [-0.153, 6.547, -10.663], [-6.078, 8.247, -10.723], [-7.104, 10.688, -10.665], [-3.947, 9.742, -10.381], [1.673, 5.566, -10.275], [-8.891, 8.851, -10.193], [-0.658, 3.9, -10.134], [-1.958, 5.416, -9.894], [-4.231, 4.597, -9.68], [-1.548, 2.03, -8.488], [-6.174, 7.776, -8.495], [-4.59, 6.839, -8.523], [-3.155, 3.046, -8.455], [-0.131, 3.246, -8.433], [-6.126, 11.976, -8.424], [-2.935, 7.714, -8.452], [-4.552, 10.948, -8.436], [1.489, 2.26, -8.418], [-1.656, 6.402, -8.341], [-4.565, 5.481, -7.029], [-3.088, 4.265, -6.951], [1.514, 5.367, -6.927], [-6.152, 8.783, -6.951], [-7.716, 9.834, -6.909], [-4.591, 9.834, -6.914], [-3.048, 8.777, -6.957], [-0.047, 4.318, -6.907], [0.015, -0.01, -6.909], [-1.582, 5.352, -6.847], [-4.604, 10.902, -5.379], [-6.144, 7.642, -5.412], [-1.562, 6.515, -5.371], [-3.101, 3.232, -5.388], [-4.593, 6.56, -5.423], [-3.061, 7.651, -5.409], [-7.696, 10.895, -5.369], [-6.152, 11.975, -5.367], [-1.551, 2.154, -5.395], [-0.013, 3.244, -5.374], [-6.157, 8.708, -3.848], [-4.618, 9.796, -3.848], [-3.079, 4.354, -3.848], [-1.539, 5.442, -3.848], [-3.079, 8.708, -3.848], [-4.618, 5.442, -3.848], [-9.236, 8.708, -3.848], [-7.696, 9.796, -3.848], [0.0, 4.354, -3.848], [1.539, 5.442, -3.848], [-4.618, 10.884, -2.309], [-6.157, 7.619, -2.309], [-1.539, 6.531, -2.309], [-3.079, 3.265, -2.309], [-4.618, 6.531, -2.309], [-3.079, 7.619, -2.309], [-7.696, 10.884, -2.309], [-6.157, 11.973, -2.309], [-1.539, 2.177, -2.309], [0.0, 3.265, -2.309], [-6.157, 8.708, -0.77], [-4.618, 9.796, -0.77], [-3.079, 4.354, -0.77], [-1.539, 5.442, -0.77], [-3.079, 8.708, -0.77], [-4.618, 5.442, -0.77], [-9.236, 8.708, -0.77], [-7.696, 9.796, -0.77], [0.0, 4.354, -0.77], [1.539, 5.442, -0.77], [-4.618, 10.884, 0.77], [-6.157, 7.619, 0.77], [-1.539, 6.531, 0.77], [-3.079, 3.265, 0.77], [-4.618, 6.531, 0.77], [-3.079, 7.619, 0.77], [-7.696, 10.884, 0.77], [-6.157, 11.973, 0.77], [-1.539, 2.177, 0.77], [0.0, 3.265, 0.77], [-6.157, 8.708, 2.309], [-4.618, 9.796, 2.309], [-3.079, 4.354, 2.309], [-1.539, 5.442, 2.309], [-3.079, 8.708, 2.309], [-4.618, 5.442, 2.309], [-9.236, 8.708, 2.309], [-7.696, 9.796, 2.309], [0.0, 4.354, 2.309], [1.539, 5.442, 2.309], [-4.618, 10.884, 3.848], [-6.157, 7.619, 3.848], [-1.539, 6.531, 3.848], [-3.079, 3.265, 3.848], [-4.618, 6.531, 3.848], [-3.079, 7.619, 3.848], [-7.696, 10.884, 3.848], [-6.157, 11.973, 3.848], [-1.539, 2.177, 3.848], [0.0, 3.265, 3.848], [-6.155, 8.714, 5.37], [-4.611, 9.79, 5.365], [-3.076, 4.349, 5.406], [-1.542, 5.447, 5.405], [-3.069, 8.705, 5.392], [-4.612, 5.445, 5.402], [-9.243, 8.709, 5.387], [-7.699, 9.792, 5.377], [-0.007, 4.355, 5.396], [1.533, 5.443, 5.387], [-4.615, 10.896, 6.869], [1.516, 2.178, 6.913], [-6.148, 7.622, 6.905], [-1.542, 2.167, 6.939], [-4.603, 6.537, 6.944], [-6.164, 11.955, 6.916], [-0.015, 3.268, 6.934], [-1.532, 6.526, 6.965], [-3.079, 3.271, 6.96], [-3.065, 7.624, 6.944], [-6.17, 8.751, 8.397], [-4.591, 9.797, 8.386], [-7.733, 9.778, 8.427], [1.542, 5.404, 8.454], [3.056, 4.315, 8.478], [-0.003, 4.343, 8.503], [-4.605, 5.469, 8.52], [-3.055, 8.722, 8.479], [-3.065, 4.354, 8.526], [-1.538, 5.446, 8.527], [-4.548, 11.048, 9.776], [-6.141, 7.724, 9.972], [1.481, 2.199, 9.981], [-4.637, 6.633, 10.031], [-1.505, 2.123, 9.992], [-0.024, 3.247, 10.02], [-3.033, 3.205, 10.007], [-6.166, 11.914, 10.018], [-3.022, 7.693, 10.058], [-1.522, 6.541, 10.082], [-5.954, 9.587, 11.179], [1.615, 5.484, 11.54], [-2.804, 8.756, 11.704], [-2.695, 3.927, 11.716], [-1.718, 5.608, 11.752], [-0.02, 4.344, 11.94], [-6.62, 6.965, 12.241], [-6.392, 12.534, 12.222], [-3.763, 6.137, 12.482], [-5.53, 10.613, 12.877], [-7.513, 9.806, 13.483], [-1.293, 2.114, 13.416], [-1.339, 7.468, 13.483], [-4.592, 8.704, 13.564], [-2.245, 4.644, 14.485], [0.845, 3.61, 14.573], [-5.404, 5.69, 14.63], [-5.327, 11.263, 14.831], [-3.213, 7.113, 15.595], [-0.115, 6.091, 15.607], [-0.108, 0.702, 15.633], [-6.247, 8.261, 15.733], [-4.114, 4.208, 16.654], [-1.068, 3.184, 16.629], [-4.081, 9.629, 16.777], [-7.226, 10.769, 16.764], [-5.005, 6.73, 17.815], [-1.978, 5.667, 17.724], [-8.102, 7.834, 17.8], [1.09, 4.596, 17.733], [-5.922, 9.274, 18.896], [-2.848, 8.197, 18.869], [0.173, 1.667, 18.795], [-2.904, 2.769, 18.812], [-6.889, 11.791, 19.908], [-3.744, 10.718, 20.018], [-0.745, 4.184, 19.846], [-3.824, 5.313, 19.979]]}}, {"contact_face": "(211)", "contact_strains_percent": [3.1, -2.8], "area_angstrom2": 67.0, "formula": "C66Si66Ta50", "electron_barrier_eV": 0.29, "hole_barrier_eV": 1.93, "interface_energy_J_per_m2": 1.79, "rough_electron_barriers_at_the_semiconductors_upper_and_lower_faces_from_the_field_in_its_middle_eV": [0.39, 0.2], "k_mesh": [6, 2, 1], "largest_force_eV_per_angstrom": 0.061, "relaxation_settled": true, "thickest_mixed_layer_angstrom": 0.0, "contact_atoms": 50, "contact_atoms_over_3.6_angstrom_from_the_semiconductors": 30, "structure_from_the_learned_potential": {"lattice_angstrom": [[3.079, 4.354, 0.0], [-9.236, 8.707, 0.0], [3.347, -2.082, 33.878]], "species": ["Ta", "Ta", "Ta", "Ta", "Ta", "Ta", "Ta", "Ta", "Ta", "Ta", "Ta", "Ta", "Ta", "Ta", "Ta", "C", "C", "C", "Si", "Si", "Si", "C", "C", "Si", "Si", "C", "C", "Si", "Si", "Si", "C", "Si", "Si", "C", "C", "C", "C", "Si", "C", "Si", "Si", "Si", "C", "Si", "C", "Si", "C", "Si", "C", "Si", "C", "Si", "C", "Si", "C", "Si", "C", "Si", "C", "Si", "C", "Si", "C", "Si", "C", "Si", "C", "Si", "C", "Si", "C", "Si", "C", "Si", "C", "Si", "C", "Si", "C", "Si", "C", "Si", "C", "Si", "C", "Si", "C", "Si", "C", "Si", "C", "Si", "C", "Si", "C", "Si", "C", "Si", "C", "Si", "C", "Si", "C", "Si", "C", "Si", "C", "Si", "C", "Si", "C", "Si", "C", "Si", "C", "Si", "C", "Si", "C", "Si", "C", "C", "Si", "Si", "Si", "C", "C", "C", "Si", "C", "Si", "C", "C", "Si", "Si", "Si", "Si", "C", "C", "Si", "C", "Si", "Si", "Si", "C", "C", "C", "Ta", "Ta", "Ta", "Ta", "Ta", "Ta", "Ta", "Ta", "Ta", "Ta", "Ta", "Ta", "Ta", "Ta", "Ta", "Ta", "Ta", "Ta", "Ta", "Ta", "Ta", "Ta", "Ta", "Ta", "Ta", "Ta", "Ta", "Ta", "Ta", "Ta", "Ta", "Ta", "Ta", "Ta", "Ta"], "cartesian_positions_angstrom": [[-3.209, 6.95, -13.505], [-5.766, 12.074, -13.453], [-1.922, 4.299, -13.452], [-4.421, 9.538, -13.424], [-0.797, 1.622, -13.372], [-4.499, 4.375, -12.317], [-7.076, 9.401, -12.267], [-0.284, 6.044, -12.035], [0.998, 3.311, -12.018], [-5.688, 6.943, -12.001], [-2.901, 6.285, -10.784], [-1.613, 3.451, -10.733], [-5.495, 11.157, -10.743], [-0.239, 0.745, -10.584], [-3.747, 8.944, -10.596], [-7.474, 10.227, -10.228], [-4.89, 5.578, -10.167], [-1.168, 5.46, -9.948], [-4.054, 3.867, -9.992], [-6.316, 8.582, -9.967], [0.46, 4.608, -9.788], [-3.111, 7.514, -8.578], [-6.108, 12.079, -8.572], [1.605, 2.283, -8.522], [-4.7, 6.523, -8.514], [0.02, 3.297, -8.445], [-3.124, 3.237, -8.452], [-1.519, 2.147, -8.425], [-1.539, 6.409, -8.384], [-4.59, 10.913, -8.386], [-6.17, 7.655, -8.345], [-3.096, 8.65, -7.013], [-9.186, 8.739, -6.997], [-4.65, 5.407, -6.984], [-7.668, 9.854, -6.977], [-4.604, 9.777, -6.907], [1.549, 5.437, -6.892], [-3.106, 4.341, -6.92], [-1.555, 5.387, -6.87], [0.003, 4.345, -6.875], [-6.157, 8.747, -6.874], [-4.608, 10.89, -5.376], [-6.156, 7.622, -5.376], [-1.553, 6.526, -5.367], [-3.089, 3.254, -5.391], [-4.633, 6.515, -5.408], [-3.09, 7.606, -5.424], [-7.68, 10.901, -5.397], [-6.137, 11.995, -5.424], [-1.535, 2.18, -5.365], [0.005, 3.258, -5.369], [-6.157, 8.708, -3.848], [-4.618, 9.796, -3.848], [-3.079, 4.354, -3.848], [-1.539, 5.442, -3.848], [-3.079, 8.708, -3.848], [-4.618, 5.442, -3.848], [-9.236, 8.708, -3.848], [-7.696, 9.796, -3.848], [0.0, 4.354, -3.848], [1.539, 5.442, -3.848], [-4.618, 10.884, -2.309], [-6.157, 7.619, -2.309], [-1.539, 6.531, -2.309], [-3.079, 3.265, -2.309], [-4.618, 6.531, -2.309], [-3.079, 7.619, -2.309], [-7.696, 10.884, -2.309], [-6.157, 11.973, -2.309], [-1.539, 2.177, -2.309], [0.0, 3.265, -2.309], [-6.157, 8.708, -0.77], [-4.618, 9.796, -0.77], [-3.079, 4.354, -0.77], [-1.539, 5.442, -0.77], [-3.079, 8.708, -0.77], [-4.618, 5.442, -0.77], [-9.236, 8.708, -0.77], [-7.696, 9.796, -0.77], [0.0, 4.354, -0.77], [1.539, 5.442, -0.77], [-4.618, 10.884, 0.77], [-6.157, 7.619, 0.77], [-1.539, 6.531, 0.77], [-3.079, 3.265, 0.77], [-4.618, 6.531, 0.77], [-3.079, 7.619, 0.77], [-7.696, 10.884, 0.77], [-6.157, 11.973, 0.77], [-1.539, 2.177, 0.77], [0.0, 3.265, 0.77], [-6.157, 8.708, 2.309], [-4.618, 9.796, 2.309], [-3.079, 4.354, 2.309], [-1.539, 5.442, 2.309], [-3.079, 8.708, 2.309], [-4.618, 5.442, 2.309], [-9.236, 8.708, 2.309], [-7.696, 9.796, 2.309], [0.0, 4.354, 2.309], [1.539, 5.442, 2.309], [-4.618, 10.884, 3.848], [-6.157, 7.619, 3.848], [-1.539, 6.531, 3.848], [-3.079, 3.265, 3.848], [-4.618, 6.531, 3.848], [-3.079, 7.619, 3.848], [-7.696, 10.884, 3.848], [-6.157, 11.973, 3.848], [-1.539, 2.177, 3.848], [0.0, 3.265, 3.848], [-6.176, 8.704, 5.387], [-4.628, 9.783, 5.404], [-3.069, 4.339, 5.394], [-1.531, 5.431, 5.389], [-3.086, 8.704, 5.35], [-4.62, 5.417, 5.357], [-9.232, 8.716, 5.378], [-7.707, 9.808, 5.372], [0.013, 4.367, 5.425], [1.553, 5.471, 5.452], [-3.096, 7.556, 6.825], [-4.654, 6.526, 6.856], [1.533, 2.214, 6.883], [-1.533, 6.519, 6.909], [-6.146, 11.944, 6.895], [-6.186, 7.59, 6.914], [-3.069, 3.26, 6.975], [-4.619, 10.832, 6.986], [0.017, 3.338, 7.038], [-1.496, 2.204, 7.063], [-7.676, 9.775, 8.314], [-4.706, 5.426, 8.323], [-3.092, 8.646, 8.301], [-9.189, 8.694, 8.385], [-6.184, 8.661, 8.446], [-3.146, 4.406, 8.474], [-1.589, 5.495, 8.53], [-4.65, 9.694, 8.553], [0.059, 4.467, 8.639], [1.615, 5.517, 8.67], [-1.84, 7.01, 9.72], [-7.715, 10.646, 9.921], [-5.312, 6.078, 9.979], [-6.221, 7.706, 10.035], [-3.352, 3.535, 10.129], [0.418, 3.502, 10.317], [-4.992, 10.949, 10.544], [-1.491, 2.647, 10.664], [-4.09, 8.272, 10.777], [2.409, 4.402, 10.822], [-2.995, 5.39, 11.222], [-6.704, 8.315, 12.156], [-1.158, 7.313, 12.219], [-0.079, 4.68, 12.252], [1.158, 2.106, 12.336], [-5.52, 5.58, 12.485], [-5.023, 10.02, 13.5], [-1.363, 2.08, 13.554], [-6.221, 12.6, 13.592], [-3.76, 7.4, 13.612], [-2.542, 4.732, 13.744], [-2.019, 9.091, 15.054], [-6.315, 7.372, 14.956], [-7.531, 9.975, 14.983], [0.456, 3.851, 14.962], [-0.757, 6.479, 15.0], [-4.576, 9.132, 16.33], [-5.784, 11.755, 16.325], [-0.856, 1.286, 16.329], [-2.089, 3.903, 16.364], [-3.341, 6.521, 16.363], [-7.091, 9.134, 17.703], [0.933, 3.046, 17.695], [-0.319, 5.659, 17.697], [-1.567, 8.268, 17.716], [-5.899, 6.522, 17.707], [2.695, 4.814, 19.058], [-1.645, 3.1, 19.016], [-2.882, 5.687, 19.091], [-4.162, 8.284, 19.028], [-5.337, 10.897, 19.09]]}, "structure_relaxed_in_r2scan": {"lattice_angstrom": [[3.079, 4.354, 0.0], [-9.236, 8.707, 0.0], [3.35, -2.113, 33.853]], "species": ["Ta", "Ta", "Ta", "Ta", "Ta", "Ta", "Ta", "Ta", "Ta", "Ta", "Ta", "Ta", "Ta", "Ta", "Ta", "C", "C", "C", "Si", "Si", "Si", "C", "C", "Si", "Si", "C", "C", "Si", "Si", "Si", "C", "Si", "Si", "C", "C", "C", "C", "Si", "C", "Si", "Si", "Si", "C", "Si", "C", "Si", "C", "Si", "C", "Si", "C", "Si", "C", "Si", "C", "Si", "C", "Si", "C", "Si", "C", "Si", "C", "Si", "C", "Si", "C", "Si", "C", "Si", "C", "Si", "C", "Si", "C", "Si", "C", "Si", "C", "Si", "C", "Si", "C", "Si", "C", "Si", "C", "Si", "C", "Si", "C", "Si", "C", "Si", "C", "Si", "C", "Si", "C", "Si", "C", "Si", "C", "Si", "C", "Si", "C", "Si", "C", "Si", "C", "Si", "C", "Si", "C", "Si", "C", "Si", "C", "Si", "C", "C", "Si", "Si", "Si", "C", "C", "C", "Si", "C", "Si", "C", "C", "Si", "Si", "Si", "Si", "C", "C", "Si", "C", "Si", "Si", "Si", "C", "C", "C", "Ta", "Ta", "Ta", "Ta", "Ta", "Ta", "Ta", "Ta", "Ta", "Ta", "Ta", "Ta", "Ta", "Ta", "Ta", "Ta", "Ta", "Ta", "Ta", "Ta", "Ta", "Ta", "Ta", "Ta", "Ta", "Ta", "Ta", "Ta", "Ta", "Ta", "Ta", "Ta", "Ta", "Ta", "Ta"], "cartesian_positions_angstrom": [[-3.243, 6.966, -13.508], [-5.811, 12.076, -13.451], [-1.984, 4.301, -13.465], [-4.468, 9.549, -13.436], [-0.838, 1.614, -13.392], [-4.531, 4.355, -12.298], [-7.094, 9.369, -12.282], [-0.332, 6.045, -12.051], [0.956, 3.259, -11.991], [-5.718, 6.924, -11.998], [-2.937, 6.292, -10.763], [-1.659, 3.446, -10.79], [-5.545, 11.137, -10.742], [-0.288, 0.7, -10.578], [-3.792, 8.984, -10.629], [-7.516, 10.215, -10.228], [-4.915, 5.57, -10.17], [-1.205, 5.453, -9.948], [-4.089, 3.86, -9.972], [-6.39, 8.547, -9.983], [0.42, 4.579, -9.796], [-3.095, 7.492, -8.557], [-6.103, 12.07, -8.562], [1.605, 2.277, -8.522], [-4.698, 6.522, -8.518], [0.036, 3.297, -8.416], [-3.125, 3.238, -8.467], [-1.494, 2.133, -8.465], [-1.523, 6.396, -8.374], [-4.575, 10.899, -8.396], [-6.163, 7.663, -8.353], [-3.094, 8.651, -7.004], [-9.188, 8.742, -7.0], [-4.65, 5.41, -6.979], [-7.664, 9.849, -6.968], [-4.6, 9.78, -6.902], [1.551, 5.453, -6.897], [-3.104, 4.341, -6.932], [-1.549, 5.382, -6.861], [0.018, 4.35, -6.871], [-6.153, 8.749, -6.878], [-4.607, 10.892, -5.379], [-6.154, 7.624, -5.374], [-1.551, 6.526, -5.368], [-3.09, 3.256, -5.392], [-4.632, 6.517, -5.408], [-3.088, 7.604, -5.416], [-7.678, 10.899, -5.399], [-6.139, 11.995, -5.419], [-1.532, 2.182, -5.373], [0.01, 3.26, -5.363], [-6.157, 8.708, -3.848], [-4.618, 9.796, -3.848], [-3.079, 4.354, -3.848], [-1.539, 5.442, -3.848], [-3.079, 8.708, -3.848], [-4.618, 5.442, -3.848], [-9.236, 8.708, -3.848], [-7.696, 9.796, -3.848], [0.0, 4.354, -3.848], [1.539, 5.442, -3.848], [-4.618, 10.884, -2.309], [-6.157, 7.619, -2.309], [-1.539, 6.531, -2.309], [-3.079, 3.265, -2.309], [-4.618, 6.531, -2.309], [-3.079, 7.619, -2.309], [-7.696, 10.884, -2.309], [-6.157, 11.973, -2.309], [-1.539, 2.177, -2.309], [0.0, 3.265, -2.309], [-6.157, 8.708, -0.77], [-4.618, 9.796, -0.77], [-3.079, 4.354, -0.77], [-1.539, 5.442, -0.77], [-3.079, 8.708, -0.77], [-4.618, 5.442, -0.77], [-9.236, 8.708, -0.77], [-7.696, 9.796, -0.77], [0.0, 4.354, -0.77], [1.539, 5.442, -0.77], [-4.618, 10.884, 0.77], [-6.157, 7.619, 0.77], [-1.539, 6.531, 0.77], [-3.079, 3.265, 0.77], [-4.618, 6.531, 0.77], [-3.079, 7.619, 0.77], [-7.696, 10.884, 0.77], [-6.157, 11.973, 0.77], [-1.539, 2.177, 0.77], [0.0, 3.265, 0.77], [-6.157, 8.708, 2.309], [-4.618, 9.796, 2.309], [-3.079, 4.354, 2.309], [-1.539, 5.442, 2.309], [-3.079, 8.708, 2.309], [-4.618, 5.442, 2.309], [-9.236, 8.708, 2.309], [-7.696, 9.796, 2.309], [0.0, 4.354, 2.309], [1.539, 5.442, 2.309], [-4.618, 10.884, 3.848], [-6.157, 7.619, 3.848], [-1.539, 6.531, 3.848], [-3.079, 3.265, 3.848], [-4.618, 6.531, 3.848], [-3.079, 7.619, 3.848], [-7.696, 10.884, 3.848], [-6.157, 11.973, 3.848], [-1.539, 2.177, 3.848], [0.0, 3.265, 3.848], [-6.176, 8.708, 5.392], [-4.627, 9.784, 5.4], [-3.076, 4.344, 5.395], [-1.533, 5.43, 5.382], [-3.09, 8.705, 5.353], [-4.626, 5.422, 5.359], [-9.232, 8.719, 5.38], [-7.705, 9.812, 5.373], [0.016, 4.369, 5.422], [1.553, 5.472, 5.441], [-3.102, 7.56, 6.828], [-4.662, 6.532, 6.863], [1.539, 2.217, 6.89], [-1.542, 6.518, 6.902], [-6.145, 11.954, 6.896], [-6.19, 7.6, 6.92], [-3.08, 3.264, 6.966], [-4.621, 10.839, 6.98], [0.022, 3.339, 7.023], [-1.497, 2.216, 7.046], [-7.678, 9.787, 8.334], [-4.714, 5.434, 8.329], [-3.091, 8.649, 8.307], [-9.189, 8.698, 8.389], [-6.181, 8.672, 8.469], [-3.153, 4.401, 8.476], [-1.591, 5.493, 8.513], [-4.652, 9.712, 8.544], [0.057, 4.481, 8.617], [1.613, 5.535, 8.641], [-1.831, 6.958, 9.739], [-7.765, 10.666, 9.932], [-5.322, 6.057, 9.994], [-6.2, 7.694, 10.06], [-3.337, 3.506, 10.112], [0.399, 3.562, 10.31], [-4.987, 10.926, 10.591], [-1.481, 2.626, 10.676], [-4.091, 8.268, 10.787], [2.444, 4.397, 10.827], [-3.011, 5.35, 11.251], [-6.69, 8.328, 12.19], [-1.14, 7.278, 12.24], [-0.027, 4.683, 12.274], [1.205, 2.096, 12.356], [-5.503, 5.588, 12.497], [-4.971, 10.02, 13.537], [-1.318, 2.057, 13.602], [-6.182, 12.59, 13.603], [-3.728, 7.387, 13.638], [-2.507, 4.697, 13.742], [-2.003, 9.087, 15.061], [-6.311, 7.364, 14.963], [-7.512, 9.974, 14.973], [0.475, 3.836, 14.963], [-0.756, 6.447, 14.983], [-4.587, 9.129, 16.322], [-5.781, 11.733, 16.31], [-0.854, 1.269, 16.313], [-2.103, 3.885, 16.357], [-3.35, 6.512, 16.358], [-7.112, 9.109, 17.695], [0.921, 3.024, 17.671], [-0.33, 5.652, 17.683], [-1.597, 8.238, 17.713], [-5.93, 6.5, 17.71], [2.659, 4.798, 19.037], [-1.66, 3.079, 18.992], [-2.91, 5.662, 19.056], [-4.189, 8.249, 19.014], [-5.374, 10.86, 19.065]]}}, {"contact_face": "(110)", "contact_strains_percent": [4.4, -5.0], "area_angstrom2": 53.6, "formula": "C64Si64Ta42", "electron_barrier_eV": 0.43, "hole_barrier_eV": 1.8, "interface_energy_J_per_m2": 1.93, "k_mesh": [6, 4, 1], "largest_force_eV_per_angstrom": 0.054, "relaxation_settled": true, "thickest_mixed_layer_angstrom": 0.0, "contact_atoms": 42, "contact_atoms_over_3.6_angstrom_from_the_semiconductors": 28, "structure_from_the_learned_potential": {"lattice_angstrom": [[3.079, 4.354, 0.0], [-9.236, 4.354, 0.0], [-4.826, 0.621, 39.087]], "species": ["Ta", "Ta", "Ta", "Ta", "Ta", "Ta", "Ta", "Ta", "Ta", "Ta", "Ta", "Ta", "Ta", "Ta", "C", "C", "C", "Si", "Si", "Si", "Si", "C", "Si", "Si", "Si", "C", "C", "C", "C", "Si", "C", "C", "C", "Si", "Si", "Si", "Si", "C", "Si", "C", "C", "Si", "C", "C", "Si", "Si", "Si", "C", "Si", "C", "Si", "C", "Si", "C", "Si", "C", "Si", "C", "Si", "C", "Si", "C", "Si", "C", "Si", "C", "Si", "C", "Si", "C", "Si", "C", "Si", "C", "Si", "C", "Si", "C", "Si", "C", "Si", "C", "Si", "C", "Si", "C", "Si", "C", "Si", "C", "Si", "C", "Si", "C", "Si", "C", "Si", "C", "Si", "C", "Si", "C", "Si", "C", "Si", "C", "Si", "C", "Si", "C", "Si", "C", "Si", "C", "Si", "C", "C", "Si", "C", "Si", "Si", "Si", "Si", "C", "C", "C", "Si", "C", "C", "C", "C", "Si", "Si", "Si", "C", "Si", "Si", "Si", "Si", "C", "C", "C", "Ta", "Ta", "Ta", "Ta", "Ta", "Ta", "Ta", "Ta", "Ta", "Ta", "Ta", "Ta", "Ta", "Ta", "Ta", "Ta", "Ta", "Ta", "Ta", "Ta", "Ta", "Ta", "Ta", "Ta", "Ta", "Ta", "Ta", "Ta"], "cartesian_positions_angstrom": [[-7.282, 4.542, -16.035], [0.143, 5.115, -15.989], [-6.836, 7.704, -15.993], [-4.659, 5.75, -15.96], [-2.484, 3.877, -15.94], [-0.26, 2.029, -15.962], [-5.11, 2.644, -15.912], [-6.941, 6.208, -13.78], [-4.374, 7.46, -13.709], [-2.841, 2.221, -13.647], [-2.358, 5.282, -13.566], [-0.39, 0.537, -13.532], [-0.036, 3.558, -13.482], [-4.957, 4.204, -13.453], [-6.158, 7.596, -11.744], [-6.16, 3.185, -11.652], [-3.062, 3.374, -11.651], [-4.655, 6.402, -11.521], [-4.554, 2.195, -11.496], [-1.477, 2.239, -11.474], [1.427, 2.209, -11.473], [-0.008, 3.361, -11.377], [3.059, 4.317, -10.112], [-6.185, 4.292, -10.078], [-3.046, 4.366, -10.048], [-7.712, 5.391, -10.022], [-4.638, 5.376, -9.991], [-1.52, 1.102, -9.979], [-1.522, 5.473, -9.958], [0.011, 4.413, -9.926], [-6.168, 7.601, -8.53], [-6.175, 3.255, -8.495], [-3.062, 3.281, -8.491], [-4.632, 6.514, -8.473], [1.531, 2.156, -8.472], [-1.517, 2.194, -8.443], [-4.615, 2.204, -8.443], [0.015, 3.275, -8.429], [-0.006, -0.01, -6.955], [-7.702, 5.432, -6.937], [-4.624, 5.436, -6.936], [-6.166, 4.346, -6.941], [-1.534, 1.092, -6.922], [-1.533, 5.455, -6.92], [-3.071, 4.364, -6.934], [0.006, 4.361, -6.904], [-4.62, 6.528, -5.391], [-6.159, 3.264, -5.396], [-1.538, 6.537, -5.381], [-3.075, 3.27, -5.396], [-7.698, 6.525, -5.39], [-6.16, 7.616, -5.405], [-1.536, 2.179, -5.381], [0.002, 3.265, -5.379], [-6.157, 4.354, -3.848], [-4.618, 5.442, -3.848], [-3.079, 4.354, -3.848], [-1.539, 5.442, -3.848], [-9.236, 4.354, -3.848], [-7.696, 5.442, -3.848], [0.0, 4.354, -3.848], [-1.539, 1.088, -3.848], [-4.618, 6.531, -2.309], [-6.157, 3.265, -2.309], [-4.618, 2.177, -2.309], [-3.079, 3.265, -2.309], [-7.696, 6.531, -2.309], [-6.157, 7.619, -2.309], [-1.539, 2.177, -2.309], [0.0, 3.265, -2.309], [-6.157, 4.354, -0.77], [-4.618, 5.442, -0.77], [-3.079, 4.354, -0.77], [-1.539, 5.442, -0.77], [-6.157, 8.708, -0.77], [-7.696, 5.442, -0.77], [0.0, 4.354, -0.77], [-1.539, 1.088, -0.77], [-4.618, 6.531, 0.77], [-6.157, 3.265, 0.77], [-4.618, 2.177, 0.77], [-3.079, 3.265, 0.77], [-7.696, 6.531, 0.77], [-6.157, 7.619, 0.77], [-1.539, 2.177, 0.77], [0.0, 3.265, 0.77], [-6.157, 4.354, 2.309], [-4.618, 5.442, 2.309], [-3.079, 4.354, 2.309], [-1.539, 5.442, 2.309], [-9.236, 4.354, 2.309], [-7.696, 5.442, 2.309], [0.0, 4.354, 2.309], [-1.539, 1.088, 2.309], [-4.618, 6.531, 3.848], [-6.157, 3.265, 3.848], [-4.618, 2.177, 3.848], [-3.079, 3.265, 3.848], [-7.696, 6.531, 3.848], [-6.157, 7.619, 3.848], [-1.539, 2.177, 3.848], [0.0, 3.265, 3.848], [-6.154, 4.354, 5.382], [-4.616, 5.44, 5.378], [-3.08, 4.347, 5.392], [-1.542, 5.437, 5.403], [-9.234, 4.358, 5.382], [-7.693, 5.445, 5.394], [-0.003, 4.35, 5.392], [-1.542, 1.086, 5.394], [-4.611, 6.534, 6.904], [-6.151, 7.628, 6.919], [1.546, 2.184, 6.934], [-6.152, 3.266, 6.921], [-1.548, 2.167, 6.941], [-0.006, 3.256, 6.935], [-3.084, 3.251, 6.936], [-4.624, 2.163, 6.956], [-4.604, 5.449, 8.429], [0.003, 0.023, 8.442], [-6.136, 4.367, 8.443], [-3.087, 4.33, 8.471], [-0.015, 4.333, 8.472], [-7.681, 5.454, 8.491], [-1.558, 1.074, 8.494], [-1.55, 5.42, 8.53], [-4.608, 6.587, 9.927], [-6.14, 7.647, 9.957], [-6.138, 3.276, 9.979], [-0.02, 3.196, 9.99], [-3.094, 3.213, 10.02], [-7.665, 6.54, 10.047], [-1.567, 2.112, 10.077], [-1.558, 6.492, 10.112], [-4.625, 5.532, 11.376], [-3.189, 4.381, 11.472], [-6.097, 4.414, 11.472], [-9.172, 4.369, 11.495], [-0.037, 4.22, 11.519], [-7.68, 5.547, 11.649], [-1.543, 1.004, 11.648], [-1.541, 5.416, 11.746], [-0.339, 2.028, 13.453], [-4.656, 5.741, 13.48], [-5.008, 2.716, 13.532], [-6.975, 7.461, 13.572], [-7.458, 4.402, 13.648], [0.244, 5.286, 13.706], [-2.32, 4.034, 13.779], [-0.49, 0.47, 15.912], [-4.877, 4.209, 15.965], [-7.102, 6.052, 15.947], [-0.04, 3.577, 15.963], [-2.218, 5.53, 15.995], [-4.474, 7.291, 15.995], [-2.663, 2.367, 16.036], [-7.316, 4.521, 18.348], [-0.266, 2.023, 18.34], [-2.452, 3.916, 18.362], [-4.668, 5.767, 18.356], [-6.869, 7.633, 18.331], [0.184, 5.136, 18.356], [-5.099, 2.677, 18.355], [-7.086, 6.08, 20.753], [-0.032, 3.576, 20.734], [-2.236, 5.473, 20.735], [-4.451, 7.323, 20.749], [-0.483, 0.466, 20.745], [-2.667, 2.357, 20.722], [-4.881, 4.213, 20.746]]}, "structure_relaxed_in_r2scan": {"lattice_angstrom": [[3.079, 4.354, 0.0], [-9.236, 4.354, 0.0], [-4.852, 0.618, 39.065]], "species": ["Ta", "Ta", "Ta", "Ta", "Ta", "Ta", "Ta", "Ta", "Ta", "Ta", "Ta", "Ta", "Ta", "Ta", "C", "C", "C", "Si", "Si", "Si", "Si", "C", "Si", "Si", "Si", "C", "C", "C", "C", "Si", "C", "C", "C", "Si", "Si", "Si", "Si", "C", "Si", "C", "C", "Si", "C", "C", "Si", "Si", "Si", "C", "Si", "C", "Si", "C", "Si", "C", "Si", "C", "Si", "C", "Si", "C", "Si", "C", "Si", "C", "Si", "C", "Si", "C", "Si", "C", "Si", "C", "Si", "C", "Si", "C", "Si", "C", "Si", "C", "Si", "C", "Si", "C", "Si", "C", "Si", "C", "Si", "C", "Si", "C", "Si", "C", "Si", "C", "Si", "C", "Si", "C", "Si", "C", "Si", "C", "Si", "C", "Si", "C", "Si", "C", "Si", "C", "Si", "C", "Si", "C", "C", "Si", "C", "Si", "Si", "Si", "Si", "C", "C", "C", "Si", "C", "C", "C", "C", "Si", "Si", "Si", "C", "Si", "Si", "Si", "Si", "C", "C", "C", "Ta", "Ta", "Ta", "Ta", "Ta", "Ta", "Ta", "Ta", "Ta", "Ta", "Ta", "Ta", "Ta", "Ta", "Ta", "Ta", "Ta", "Ta", "Ta", "Ta", "Ta", "Ta", "Ta", "Ta", "Ta", "Ta", "Ta", "Ta"], "cartesian_positions_angstrom": [[-7.247, 4.589, -16.033], [0.166, 5.134, -16.0], [-6.802, 7.738, -16.011], [-4.627, 5.775, -15.981], [-2.466, 3.864, -15.973], [-0.228, 2.049, -15.968], [-5.102, 2.648, -15.961], [-6.899, 6.255, -13.764], [-4.34, 7.479, -13.697], [-2.855, 2.228, -13.63], [-2.338, 5.253, -13.604], [-0.375, 0.59, -13.553], [-0.004, 3.617, -13.463], [-4.958, 4.24, -13.473], [-6.164, 7.618, -11.761], [-6.143, 3.221, -11.651], [-3.066, 3.362, -11.663], [-4.648, 6.395, -11.528], [-4.569, 2.172, -11.513], [-1.483, 2.222, -11.469], [1.429, 2.192, -11.473], [-0.013, 3.334, -11.37], [3.056, 4.319, -10.109], [-6.186, 4.303, -10.076], [-3.053, 4.361, -10.056], [-7.715, 5.397, -10.011], [-4.636, 5.386, -9.99], [-1.531, 1.096, -9.97], [-1.527, 5.464, -9.962], [0.002, 4.404, -9.927], [-6.17, 7.6, -8.523], [-6.175, 3.256, -8.491], [-3.069, 3.276, -8.491], [-4.632, 6.516, -8.472], [1.527, 2.157, -8.469], [-1.525, 2.19, -8.442], [-4.62, 2.197, -8.45], [0.008, 3.274, -8.424], [-0.007, -0.009, -6.953], [-7.703, 5.432, -6.931], [-4.626, 5.436, -6.932], [-6.167, 4.347, -6.942], [-1.537, 1.09, -6.916], [-1.538, 5.451, -6.918], [-3.076, 4.361, -6.938], [0.003, 4.359, -6.903], [-4.621, 6.527, -5.392], [-6.161, 3.265, -5.394], [-1.541, 6.535, -5.384], [-3.078, 3.269, -5.394], [-7.7, 6.526, -5.39], [-6.161, 7.615, -5.402], [-1.537, 2.179, -5.382], [0.001, 3.265, -5.376], [-6.157, 4.354, -3.848], [-4.618, 5.442, -3.848], [-3.079, 4.354, -3.848], [-1.539, 5.442, -3.848], [-9.236, 4.354, -3.848], [-7.696, 5.442, -3.848], [0.0, 4.354, -3.848], [-1.539, 1.088, -3.848], [-4.618, 6.531, -2.309], [-6.157, 3.265, -2.309], [-4.618, 2.177, -2.309], [-3.079, 3.265, -2.309], [-7.696, 6.531, -2.309], [-6.157, 7.619, -2.309], [-1.539, 2.177, -2.309], [0.0, 3.265, -2.309], [-6.157, 4.354, -0.77], [-4.618, 5.442, -0.77], [-3.079, 4.354, -0.77], [-1.539, 5.442, -0.77], [-6.157, 8.708, -0.77], [-7.696, 5.442, -0.77], [0.0, 4.354, -0.77], [-1.539, 1.088, -0.77], [-4.618, 6.531, 0.77], [-6.157, 3.265, 0.77], [-4.618, 2.177, 0.77], [-3.079, 3.265, 0.77], [-7.696, 6.531, 0.77], [-6.157, 7.619, 0.77], [-1.539, 2.177, 0.77], [0.0, 3.265, 0.77], [-6.157, 4.354, 2.309], [-4.618, 5.442, 2.309], [-3.079, 4.354, 2.309], [-1.539, 5.442, 2.309], [-9.236, 4.354, 2.309], [-7.696, 5.442, 2.309], [0.0, 4.354, 2.309], [-1.539, 1.088, 2.309], [-4.618, 6.531, 3.848], [-6.157, 3.265, 3.848], [-4.618, 2.177, 3.848], [-3.079, 3.265, 3.848], [-7.696, 6.531, 3.848], [-6.157, 7.619, 3.848], [-1.539, 2.177, 3.848], [0.0, 3.265, 3.848], [-6.155, 4.355, 5.382], [-4.617, 5.441, 5.376], [-3.082, 4.348, 5.39], [-1.543, 5.438, 5.402], [-9.237, 4.358, 5.384], [-7.696, 5.445, 5.394], [-0.004, 4.35, 5.392], [-1.543, 1.087, 5.394], [-4.615, 6.535, 6.903], [-6.156, 7.627, 6.918], [1.542, 2.184, 6.938], [-6.156, 3.266, 6.917], [-1.55, 2.169, 6.942], [-0.009, 3.258, 6.933], [-3.086, 3.254, 6.931], [-4.625, 2.167, 6.954], [-4.61, 5.449, 8.425], [-0.003, 0.019, 8.449], [-6.144, 4.366, 8.442], [-3.092, 4.333, 8.468], [-0.015, 4.338, 8.472], [-7.688, 5.453, 8.491], [-1.558, 1.078, 8.492], [-1.553, 5.422, 8.524], [-4.616, 6.58, 9.927], [-6.146, 7.641, 9.961], [-6.15, 3.272, 9.969], [-0.02, 3.207, 9.991], [-3.098, 3.219, 10.011], [-7.671, 6.537, 10.056], [-1.57, 2.124, 10.077], [-1.563, 6.496, 10.11], [-4.63, 5.51, 11.369], [-3.189, 4.368, 11.472], [-6.101, 4.397, 11.47], [-9.186, 4.349, 11.512], [-0.034, 4.213, 11.531], [-7.684, 5.538, 11.662], [-1.526, 1.04, 11.653], [-1.548, 5.441, 11.764], [-0.341, 2.061, 13.472], [-4.625, 5.79, 13.461], [-4.995, 2.767, 13.553], [-6.96, 7.433, 13.601], [-7.475, 4.402, 13.632], [0.272, 5.306, 13.696], [-2.283, 4.075, 13.764], [-0.488, 0.469, 15.952], [-4.857, 4.225, 15.974], [-7.091, 6.039, 15.961], [-0.015, 3.601, 15.984], [-2.194, 5.559, 16.016], [-4.467, 7.298, 16.003], [-2.636, 2.409, 16.035], [-7.322, 4.525, 18.335], [-0.254, 2.042, 18.338], [-2.425, 3.928, 18.349], [-4.662, 5.759, 18.36], [-6.856, 7.637, 18.33], [0.208, 5.16, 18.352], [-5.089, 2.698, 18.354], [-7.087, 6.082, 20.727], [-0.011, 3.606, 20.713], [-2.226, 5.487, 20.713], [-4.461, 7.32, 20.718], [-0.478, 0.488, 20.723], [-2.653, 2.371, 20.711], [-4.884, 4.213, 20.726]]}}], "notes_on_the_results": {"notes": ["in 2 of its 4 cells the two crystals have mixed, so the interface isn't abrupt: the barrier there is that of the mixed layer found, and not of the contact's own crystal and face, and the interface energy includes the heat of that reaction, as far as this thin cell and short search let it go"]}, "run_times": ["structure search with the learned potential PET-MAD, 6 runs (80 to 190 atoms): 306 to 760 s each on 16 vCPUs (Intel Xeon).", "r²SCAN relaxation in our DFT code, 4 runs (170 to 190 atoms): 237 to 804 s each on 16 vCPUs (AMD EPYC, Intel Xeon).", "r²SCAN single point in our DFT code (190 atoms): 838 s on 16 vCPUs (AMD EPYC).", "r²SCAN single point in our DFT code, 3 runs (170 to 190 atoms): 105 to 174 s each on 16 vCPUs (AMD EPYC)."]}